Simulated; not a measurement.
{"material": "amorphous SiO₂/largely crystalline HfO₂ with an oxide layer of 50% Nd and 50% P", "family": "dipole layers between amorphous silica and largely crystalline hafnia", "design": {"dopant": "Nd", "codopant": "P", "share": 50}, "added_cations_1e14_per_cm2": {"Nd": 3.63, "P": 3.63}, "method": "Learned potentials made this structure. NEP89 quenched the two films, and PET-MAD relaxed them, and then, with every mass set to 25 u, melted the middle of the stack at 5000 K, held it at 3200 K for 4.5 ps, cooled it to 1400 K in 9 ps and then to 100 K, and relaxed it. r²SCAN in our DFT code at 500 eV (PAW, Γ point, dipole correction) then relaxed it for up to 12 steps, towards 0.12 eV/Å. Atoms tagged 0 stayed where the potentials put them, and those tagged 2 moved as one body. The undoped stacks' and crystalline oxides' values were calculated beforehand in our DFT code, with the same PAW files. A threshold shift is the vacuum step of a blank, which is the same stack with a layer of HfO₂, less this stack's. The learned potential is poor for open 4f shells, so it melted La in place of Nd, and only the DFT relaxation tells the two apart. There Nd is trivalent, with its 4f electrons held in the core, so their levels are left out of the gap. In trials with P alone, no chain of bonds joined the silica to the hafnia in 3 of 16 cells. The shift of such a cell is that of two separate faces with the oxide between them, and not of a bonded gate stack.", "check_against_measurements": "This method missed its check: for six elements, differences between mean shifts were 0.32 V off, where 0.25 was allowed and predicting no change gives 0.44. That supports a large change's direction, and not its size. The other quantities are unchecked. No measured shift was compared for Nd. No measured shift was compared for P.", "limits": "There is no silicon channel, gate metal or fixed charge, and the layer was put at the interface by hand. The potentials have no explicit long-range electrostatics. PET-MAD's energies favour large dipoles more than r²SCAN's do, so it probably exaggerates differences between layers. The slab's free faces can set its gap. The melt's height is fixed by an assumed volume for each oxide, which the added thickness mostly repeats.", "note": "This is one small glass. Its step scatters from glass to glass by 0.6 to 1.2 V, depending on the layer, so only the mean of many is a prediction. A state's shares are as our DFT code divides it among the atoms, and another division would give other shares.", "caution": "Some of these results are doubtful; see the notes after them.", "zero_of_the_shifts": "The blank only adds HfO₂ to HfO₂, which should shift nothing, yet its vacuum step lies 0.26 ± 0.05 V from that of the stack with no layer, for an unknown cause. So the zero of these shifts is unsure by about that much, and those from the blank were mostly more negative than the measured ones.", "threshold_shift_of_all_cells_V": {"mean": -0.519, "standard_error": 0.081, "cells": 128, "mean_from_the_stack_with_no_layer": -0.254}, "r2SCAN": {"vacuum_step_hafnia_less_silica_eV": 0.06, "slab_gap_eV": 3.586, "highest_filled_state_shares": {"Si": 0.0, "O": 0.95, "Hf": 0.04, "P": 0.0, "Nd": 0.0}, "lowest_empty_state_shares": {"Si": 0.38, "O": 0.61, "Hf": 0.0, "P": 0.0, "Nd": 0.01}, "threshold_shift_V": -1.977, "largest_force_left_eV_per_angstrom": 0.081, "dopants": {"Nd": {"effective_coordination_number": 5.78, "oxygen_bond_angstrom": 2.413, "share_of_its_oxygens_on_Si": 0.38, "share_of_its_oxygens_on_Hf": 0.67}, "P": {"effective_coordination_number": 3.97, "oxygen_bond_angstrom": 1.536, "share_of_its_oxygens_on_Si": 0.12, "share_of_its_oxygens_on_Hf": 0.75}}, "Si_O_Si_bridges": 43, "oxygens_on_one_Si": 9, "O_O_bonds": 0}, "structure_from_the_learned_potentials": {"cell_angstrom": [10.5, 10.5, 30.0], "elements": "Si Si O O Si O Si O O O O O Si O O O Si O O O O Si O O Si O O O O O Si O O O O O O Si O O Si O O O Si O O O O O O Si O Si O O O Si O Si Si O Si Si Si Si Si O Si O Si O O O O Hf O Hf O O Hf O O Hf Hf Hf O Hf Hf O Hf O O O O O O O O Hf Hf O O O Hf Hf O Hf O O O O O Hf O O Hf Hf O O O Hf O O O O O Hf O O O Hf Hf O O O O Hf Hf Hf O O O O O P O P O O Nd O Nd O O P O Nd P O O Nd O O O O O O", "tags": "111011001010100101001111001110011000111011100111001000000111101000000110222122221111121121111222212122212212221121122211112111211122212211212121111111111111111111111111", "positions_angstrom": [[9.039, 7.206, 11.671], [0.777, 5.05, 11.397], [9.352, 7.754, 10.168], [8.092, 8.083, 7.922], [0.263, 2.97, 9.206], [0.307, 9.986, 12.849], [3.524, 4.917, 7.948], [3.116, 3.634, 7.003], [1.879, 9.782, 10.744], [4.098, 6.416, 5.456], [4.36, 3.481, 11.655], [0.769, 2.7, 6.027], [1.821, 9.572, 12.373], [2.774, 8.664, 6.426], [2.64, 6.227, 7.589], [7.778, 1.327, 9.723], [5.498, 5.743, 6.088], [0.475, 4.45, 9.941], [1.29, 6.825, 5.5], [4.812, 10.078, 6.02], [4.249, 8.754, 10.645], [4.463, 4.866, 10.792], [10.41, 6.263, 11.904], [4.648, 0.299, 15.208], [6.309, 0.128, 6.214], [5.06, 5.32, 7.594], [5.28, 8.214, 13.088], [4.178, 6.194, 11.73], [3.414, 4.74, 9.555], [6.863, 2.955, 7.657], [2.055, 2.389, 6.983], [5.383, 2.247, 9.595], [2.26, 10.024, 15.941], [10.346, 6.828, 7.841], [1.585, 2.335, 8.541], [8.13, 5.674, 8.935], [2.786, 0.002, 13.297], [8.664, 2.054, 10.832], [3.69, 0.931, 10.788], [6.619, 6.899, 6.032], [3.116, 0.376, 14.844], [10.231, 2.028, 10.384], [7.836, 6.092, 11.541], [3.594, 10.123, 8.455], [2.75, 7.057, 6.195], [8.206, 3.625, 10.816], [5.952, 4.961, 10.205], [8.759, 1.238, 12.237], [6.418, 1.572, 5.455], [9.166, 7.465, 5.6], [5.879, 1.375, 12.171], [3.431, 10.082, 6.849], [10.021, 4.987, 6.09], [7.791, 7.989, 6.315], [2.642, 0.963, 6.485], [6.151, 4.342, 5.481], [6.517, 0.387, 7.799], [4.141, 7.862, 12.031], [2.55, 8.085, 12.566], [3.367, 10.02, 10.074], [4.86, 1.99, 11.125], [9.66, 3.036, 8.01], [7.538, 5.04, 10.342], [9.029, 7.041, 8.761], [10.364, 6.546, 6.23], [6.956, 3.012, 6.024], [6.589, 1.735, 8.684], [8.534, 3.008, 5.628], [9.867, 3.431, 6.435], [9.812, 10.183, 17.027], [9.847, 0.71, 13.355], [7.341, 9.453, 5.762], [5.887, 7.217, 24.539], [8.279, 8.966, 22.532], [3.079, 0.216, 24.486], [3.031, 5.534, 20.291], [5.558, 1.967, 22.728], [9.696, 0.213, 23.017], [5.886, 0.217, 24.539], [3.03, 8.968, 22.53], [8.294, 1.819, 20.371], [7.189, 4.424, 13.88], [1.94, 3.765, 20.142], [2.715, 1.59, 20.335], [8.603, 1.48, 16.519], [7.03, 8.966, 24.117], [9.409, 0.178, 20.866], [5.468, 0.546, 18.324], [4.445, 7.217, 23.012], [1.918, 6.48, 15.566], [0.103, 5.756, 16.048], [1.668, 0.155, 20.976], [6.942, 0.536, 17.051], [5.558, 5.466, 22.727], [3.029, 1.968, 22.53], [0.637, 0.213, 24.542], [3.029, 5.47, 22.53], [4.438, 3.763, 20.762], [8.327, 3.717, 24.491], [5.04, 5.102, 17.115], [1.782, 5.464, 24.117], [5.886, 3.718, 24.541], [0.307, 8.965, 22.729], [4.256, 7.148, 20.909], [7.032, 5.466, 24.118], [1.782, 1.964, 24.117], [1.424, 9.165, 18.673], [7.031, 1.965, 24.118], [0.637, 3.714, 24.545], [3.077, 3.716, 24.485], [9.841, 7.803, 20.81], [9.216, 6.064, 14.804], [8.279, 1.968, 22.533], [5.091, 8.841, 20.412], [8.556, 8.543, 18.35], [3.079, 7.217, 24.488], [9.694, 7.214, 23.018], [4.446, 3.717, 23.013], [1.739, 6.936, 20.3], [9.575, 3.415, 20.81], [3.286, 0.891, 18.369], [0.154, 3.527, 19.175], [0.307, 5.464, 22.73], [5.889, 4.963, 19.082], [8.923, 2.235, 18.452], [0.443, 1.836, 16.265], [0.306, 1.965, 22.732], [1.413, 0.341, 17.646], [4.829, 9.114, 18.467], [0.006, 4.924, 17.842], [0.638, 7.214, 24.542], [1.783, 8.963, 24.116], [9.694, 3.714, 23.018], [8.568, 8.19, 12.796], [8.328, 7.217, 24.492], [8.328, 0.215, 24.49], [8.122, 8.579, 15.889], [1.118, 8.745, 20.643], [4.446, 0.218, 23.014], [8.325, 8.982, 20.281], [5.557, 8.967, 22.727], [3.484, 5.816, 18.344], [8.279, 5.468, 22.532], [4.386, 0.292, 20.811], [4.798, 6.697, 15.992], [1.071, 2.483, 15.022], [6.895, 2.302, 15.273], [7.459, 3.747, 15.201], [0.346, 1.995, 13.728], [8.922, 3.421, 15.665], [6.5, 0.16, 13.92], [0.99, 1.718, 19.005], [7.243, 6.87, 14.359], [1.878, 4.506, 12.31], [4.061, 4.015, 15.906], [5.682, 3.656, 19.806], [8.905, 0.493, 14.631], [2.988, 7.801, 17.146], [9.182, 8.716, 16.966], [6.893, 4.682, 16.313], [10.338, 7.718, 16.792], [3.248, 5.193, 14.258], [1.12, 3.987, 15.072], [6.855, 3.222, 20.638], [6.91, 0.226, 19.81], [6.757, 7.924, 20.484], [5.344, 2.588, 18.738], [2.526, 1.952, 14.931]]}, "structure_after_r2SCAN": {"cell_angstrom": [10.5, 10.5, 30.0], "elements": "Si Si O O Si O Si O O O O O Si O O O Si O O O O Si O O Si O O O O O Si O O O O O O Si O O Si O O O Si O O O O O O Si O Si O O O Si O Si Si O Si Si Si Si Si O Si O Si O O O O Hf O Hf O O Hf O O Hf Hf Hf O Hf Hf O Hf O O O O O O O O Hf Hf O O O Hf Hf O Hf O O O O O Hf O O Hf Hf O O O Hf O O O O O Hf O O O Hf Hf O O O O Hf Hf Hf O O O O O P O P O O Nd O Nd O O P O Nd P O O Nd O O O O O O", "tags": "111011001010100101001111001110011000111011100111001000000111101000000110222122221111121121111222212122212212221121122211112111211122212211212121111111111111111111111111", "positions_angstrom": [[8.924, 7.208, 11.66], [0.669, 5.089, 11.3], [9.289, 7.762, 10.167], [8.092, 8.083, 7.922], [0.279, 3.014, 9.185], [0.209, 9.533, 12.63], [3.524, 4.917, 7.948], [3.116, 3.634, 7.003], [1.862, 9.576, 10.612], [4.098, 6.416, 5.456], [4.335, 3.312, 11.661], [0.769, 2.7, 6.027], [1.758, 9.252, 12.211], [2.774, 8.664, 6.426], [2.64, 6.227, 7.589], [7.878, 1.354, 9.578], [5.498, 5.743, 6.088], [0.412, 4.551, 9.807], [1.29, 6.825, 5.5], [4.812, 10.078, 6.02], [4.244, 8.591, 10.575], [4.496, 4.672, 10.77], [10.342, 6.304, 11.85], [4.405, -0.197, 15.332], [6.309, 0.128, 6.214], [5.06, 5.32, 7.594], [5.208, 8.091, 13.02], [4.259, 5.992, 11.737], [3.434, 4.66, 9.539], [6.863, 2.955, 7.657], [2.055, 2.389, 6.983], [5.411, 2.109, 9.679], [1.913, 9.491, 15.61], [10.346, 6.828, 7.841], [1.585, 2.335, 8.541], [8.13, 5.674, 8.935], [2.746, -0.363, 13.164], [8.731, 1.998, 10.749], [3.641, 0.792, 10.797], [6.619, 6.899, 6.032], [2.918, -0.076, 14.754], [10.313, 2.085, 10.392], [7.773, 6.025, 11.506], [3.594, 10.123, 8.455], [2.75, 7.057, 6.195], [8.262, 3.574, 10.812], [5.974, 4.768, 10.159], [8.753, 0.944, 11.962], [6.418, 1.572, 5.455], [9.166, 7.465, 5.6], [5.788, 1.081, 12.254], [3.431, 10.082, 6.849], [10.021, 4.987, 6.09], [7.791, 7.989, 6.315], [2.642, 0.963, 6.485], [6.151, 4.342, 5.481], [6.517, 0.387, 7.799], [4.109, 7.666, 11.941], [2.496, 7.774, 12.37], [3.368, 9.894, 10.049], [4.854, 1.783, 11.198], [9.66, 3.036, 8.01], [7.551, 4.955, 10.308], [9.029, 7.041, 8.761], [10.364, 6.546, 6.23], [6.956, 3.012, 6.024], [6.589, 1.735, 8.684], [8.534, 3.008, 5.628], [9.867, 3.431, 6.435], [9.481, 9.639, 16.661], [9.726, 0.275, 13.072], [7.341, 9.453, 5.762], [5.468, 6.55, 24.015], [7.861, 8.299, 22.008], [2.661, -0.45, 23.962], [2.744, 4.933, 19.742], [5.139, 1.3, 22.204], [9.278, -0.454, 22.493], [5.468, -0.449, 24.015], [2.611, 8.301, 22.006], [7.886, 1.178, 19.865], [6.786, 4.022, 13.544], [1.589, 3.21, 19.604], [2.344, 0.998, 19.864], [8.371, 1.095, 16.113], [6.612, 8.299, 23.592], [8.983, -0.448, 20.35], [5.118, -0.063, 17.513], [4.026, 6.55, 22.488], [1.618, 5.976, 15.092], [-0.209, 5.234, 15.549], [1.285, -0.522, 20.353], [6.774, -0.071, 16.398], [5.139, 4.799, 22.203], [2.61, 1.301, 22.006], [0.219, -0.453, 24.018], [2.61, 4.803, 22.006], [3.988, 2.906, 20.216], [7.909, 3.051, 23.967], [4.856, 4.71, 16.74], [1.364, 4.797, 23.593], [5.468, 3.051, 24.017], [-0.111, 8.299, 22.205], [3.858, 6.602, 20.37], [6.613, 4.799, 23.593], [1.364, 1.298, 23.593], [1.194, 8.407, 18.194], [6.613, 1.299, 23.594], [0.218, 3.048, 24.021], [2.659, 3.05, 23.961], [9.477, 7.179, 20.261], [8.98, 5.629, 14.229], [7.86, 1.301, 22.009], [4.739, 8.28, 19.828], [8.187, 7.886, 17.829], [2.66, 6.55, 23.964], [9.276, 6.548, 22.493], [4.027, 3.051, 22.489], [1.323, 6.161, 19.875], [9.172, 2.788, 20.329], [2.913, 0.331, 17.916], [-0.216, 3.01, 18.728], [-0.112, 4.798, 22.206], [5.386, 4.313, 18.747], [8.546, 1.754, 17.998], [0.151, 1.361, 15.965], [-0.112, 1.298, 22.208], [1.025, -0.304, 17.363], [4.477, 8.534, 17.86], [-0.334, 4.377, 17.34], [0.22, 6.548, 24.018], [1.365, 8.297, 23.592], [9.276, 3.048, 22.494], [8.256, 8.179, 12.691], [7.909, 6.55, 23.968], [7.91, -0.452, 23.966], [7.772, 8.118, 15.407], [0.815, 8.02, 20.188], [4.028, -0.449, 22.49], [7.953, 8.347, 19.755], [5.138, 8.301, 22.202], [3.194, 5.422, 17.812], [7.86, 4.802, 22.008], [3.977, -0.364, 20.354], [4.531, 6.165, 15.394], [0.903, 1.995, 14.795], [6.649, 1.981, 15.092], [7.225, 3.404, 14.854], [0.308, 1.479, 13.457], [8.723, 3.066, 15.154], [6.37, -0.4, 13.896], [0.567, 1.161, 18.589], [6.944, 6.419, 14.006], [1.753, 4.39, 12.114], [3.966, 3.49, 15.659], [5.277, 2.915, 19.322], [8.722, 0.08, 14.293], [2.677, 7.308, 16.601], [8.846, 8.19, 16.491], [6.78, 4.42, 15.964], [9.996, 7.209, 16.253], [3.108, 4.696, 14.012], [0.975, 3.494, 14.772], [6.442, 2.562, 20.192], [6.519, -0.402, 19.157], [6.372, 7.303, 19.924], [5.118, 1.91, 18.17], [2.365, 1.485, 14.864]]}, "notes_on_the_results": {"known_limit": "Where our DFT code holds a lanthanide's 4f shell in the core, it uses pslibrary's PAW files with an added f projector. That projector was set by agreement with VASP, so a repeat in VASP isn't wholly independent. "}, "run_times": ["melt and quench of 2 cells with the learned potential PET-MAD, 64 runs (168 atoms): 2,090 to 5,038 s each on 4 vCPUs (AMD EPYC, Intel Xeon).", "r²SCAN relaxation in our DFT code, 128 runs (168 atoms): 156 to 801 s each on 16 vCPUs (AMD EPYC, Intel Xeon).", "HSE06 single point in our DFT code, 4 runs (168 atoms): 459 to 855 s each on 16 vCPUs (AMD EPYC, Intel Xeon)."]}